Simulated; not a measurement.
{"formula": "Gd4Zr3O12", "space_group": "P1", "property": "lattice thermal conductivity", "of": {"temperature_K": 600}, "method": {"name": "the phonons' Boltzmann equation with three-phonon, four-phonon and isotope scattering but none by spins, and wave-like tunnelling between branches, on forces from r²SCAN", "program": "The DFT code, phono3py 4.13 and FourPhonon 1.3, with our own scripts for the force constants", "known_error": "In our tests near 300 K, some in PBEsol, crystals that were too anharmonic for this method or had imaginary modes came out at 0.3 to 4 times the measured value."}, "notes": ["The crystal is taken as perfectly ordered, and any mixing of its elements on one kind of site, as in a solid solution, would usually lower the conductivity, and greatly if their masses differ widely.", "The forces are those of the ferrimagnetic state that was calculated, at 0 K. Heat that the spins carry is left out, and so is their scattering of phonons. That scattering would lower the lattice's part, above all where the spins are disordered. In our test at 300 K, MnF₂, MnO and MnTe, and NiO and Fe₂O₃ with a U, came out at 0.7 to 1.4 times their measured conductivities, but Cr₂O₃ at 3.4 times.", "An element's sites are numbered in the order in which the structure lists them.", "Wavevectors q are in the reciprocal axes of the conventional cell.", "The remaining notes are on the crystal's structure and ground state.", "The gap in r²SCAN is typically 20 to 30% too narrow, by our tests.", "r²SCAN can choose the wrong magnetic order, or give one to a crystal that really has none."], "caution": "Some of these results are doubtful; see the notes after them.", "values": {"conductivity_W_per_m_K": null}, "structure": {"cell": {"a": 6.436, "b": 6.451, "c": 6.45, "alpha": 98.64, "beta": 99.85, "gamma": 99.16}, "sites": [["Gd", "1a", 0, 0, 0], ["Gd", "1a", 0.0926, 0.558, 0.254], ["Gd", "1a", 0.5329, 0.3015, 0.1723], ["Gd", "1a", 0.6974, 0.8347, 0.4734], ["Zr", "1a", 0.2514, 0.0898, 0.5564], ["Zr", "1a", 0.3866, 0.6921, 0.8578], ["Zr", "1a", 0.7775, 0.3944, 0.7242], ["O", "1a", 0.0728, 0.6033, 0.895], ["O", "1a", 0.2147, 0.2568, 0.302], ["O", "1a", 0.322, 0.7774, 0.5518], ["O", "1a", 0.3385, 0.0048, 0.9349], ["O", "1a", 0.4441, 0.3763, 0.7714], ["O", "1a", 0.4631, 0.6404, 0.1716], ["O", "1a", 0.5698, 0.1387, 0.4783], ["O", "1a", 0.7074, 0.7452, 0.8079], ["O", "1a", 0.8141, 0.5067, 0.4468], ["O", "1a", 0.8194, 0.2851, 0.0212], ["O", "1a", 0.9794, 0.1396, 0.6794], ["O", "1a", 0.988, 0.8807, 0.3076]], "relaxed_in": "r²SCAN", "starting_structure": "a guess, made by putting other elements into another crystal's structure, and relaxing or resizing it with learned potentials"}, "ground_state": {"method": "r²SCAN", "program": "dft", "energy_above_hull_meV_per_atom": 10, "magnetic_order": "ferrimagnetic"}, "notes_on_the_results": {"notes": ["The conductivity isn't settled, since at 600 K the calculated widths of its phonons are on average 8.1% of their frequencies, and we trust this perturbation theory only up to 8%. The fitted force constants give no imaginary phonon.", "The solution itself came to 1.53 W/(m K), as a mean over directions. That and the figures below may be far off, and count as no values. In our tests, crystals that were too anharmonic mostly came out at 0.4 to 0.9 times their measured conductivities, but CuI at 4 times. The force constants were fitted to the forces in 296 randomly displaced supercells, with Born charges found by perturbation theory with PBEsol, on the crystal as relaxed in that.", "By direction, the solution came to 1.67 W/(m K) along a, 1.45 along b and 1.43 along c, and its principal values are 1.37, 1.53 and 1.70. The lowest lies 37° from c.", "The heat capacity is 2.89 MJ/(m³ K). In displacements as large as classical thermal motion's, the cubic forces are 19% of the harmonic ones. The strongest bonds set that figure, which says little of a loosely held atom. Over all the modes, most of which carry little heat, the phonons' widths are on average 8.1% of their frequencies. Four-phonon collisions make 23% of the scattering of those that carry the heat.", "Half of the heat is carried by phonons below 50 cm⁻¹, and nine tenths below 217, in a spectrum that reaches 706. Half is carried by free paths of over 11 nm, in modes that hold 0.32% of the heat capacity. Half is carried by phonons that are faster than 3.0 km/s, and half by those that live longer than 3.6 ps. These medians follow whichever modes still carry the heat, so more scattering can raise them.", "By frequency, in steps of 50 cm⁻¹ from zero, the shares of the heat are 50, 30, 6, 3, 1, 2, 2 and 2%, with 4% above 400. By branch, counted from the lowest at each wavevector, the first 6 carry 18, 47, 14, 1, 1 and 1%, and the other 51 together 18%.", "These are the 8 modes with the largest shares of the heat on this mesh of 343 wavevectors, each with its number of equivalent wavevectors, its frequency, speed and lifetime, and their joint share: branch 3 at q = (1/7, 0, 0), ×2, 48 cm⁻¹, 5.9 km/s, 6.8 ps, 5.6%; branch 2 at q = (0, 0, 1/7), ×2, 26 cm⁻¹, 3.4 km/s, 18 ps, 4.5%; branch 2 at q = (1/7, 0, −1/7), ×2, 33 cm⁻¹, 3.3 km/s, 17 ps, 4.3%; branch 2 at q = (1/7, 0, 0), ×2, 27 cm⁻¹, 3.5 km/s, 14 ps, 4.0%; branch 2 at q = (0, 1/7, −1/7), ×2, 33 cm⁻¹, 3.2 km/s, 15 ps, 3.5%; branch 2 at q = (0, 1/7, 0), ×2, 26 cm⁻¹, 3.4 km/s, 13 ps, 3.4%; branch 1 at q = (0, 1/7, 0), ×2, 25 cm⁻¹, 3.3 km/s, 12 ps, 3.1%; branch 2 at q = (1/7, −1/7, 0), ×2, 32 cm⁻¹, 3.2 km/s, 9.4 ps, 2.2%. The modes nearest Γ also stand for the longer waves that the mesh misses, so their shares, and those of the lowest frequencies, depend on the mesh. The four-phonon rates are sampled at random, so the lifetime and share of a mode that is scattered mostly that way can be far off.", "It would be 19% higher without four-phonon scattering, the same with one isotope of each element, and the same by relaxation times. Tunnelling between modes gives 52% of it, or 0.80 W/(m K), which is left out of the shares of the heat above. Our own correction for the longest sound waves, which phono3py's mesh samples poorly, gives 9% of the conductivity. In grains of 100 nm, whose walls scatter every phonon, it is 1.41 W/(m K), or 92% as much. That includes 0.80 W/(m K) of tunnelling, which was calculated again with the walls' scattering added to the modes' widths. Of the heat in those grains, tunnelling aside, half is carried below 53 cm⁻¹ and nine tenths below 282, and the lowest three branches carry 75%. With tunnelling, the conductivity within such a grain is 1.52 W/(m K) along a, 1.35 along b and 1.30 along c. Tunnelling isn't calculated again for the mean values without four-phonon scattering and with one isotope of each element, but is held at 0.80 W/(m K).", "By the fitted force constants, the lowest optical mode at Γ is 91 cm⁻¹, with 54% of its kinetic energy on Gd (27% on Gd3 and 22% on Gd1), 31% on Zr (15% on Zr1 and 14% on Zr3) and 15% on O; and the lowest mode of the waves that double the cell, at q = (1/2, 0, 1/2), is 53 cm⁻¹, with 61% of its kinetic energy on Gd (25% on Gd3 and 22% on Gd1), 21% on O and 18% on Zr (12% on Zr1). A mode can be low because its atoms are heavy, so these shares needn't show which atom is held most loosely.", "At 600 K its phonons are strongly damped. Heat then also shifts their frequencies, which is left out, and can change the value by a third or more.", "A separate calculation of its harmonic spectrum, by frozen waves, found no imaginary mode at its own wavevectors.", "The remaining notes are on the crystal's structure and ground state.", "The crystal lies 10 meV per atom above another structure of this formula, one built by analogy with a form of Y₄Zr₃O₁₂, in space group P-1.", "Its opposed Gd moments are equal, as in an antiferromagnet, and it counts as ferrimagnetic only because no symmetry relates their sites."]}, "run_times": {"this_property": ["Drawing of randomly displaced supercells: 6 s on 4 vCPUs (AMD EPYC).", "r²SCAN single point, 300 runs (spin-polarised): from 14 s (57 atoms, 4 k-points) to 98 s (95 atoms, 2×2×2 k-mesh) on 16 vCPUs (AMD EPYC), summing to 2.4 h.", "PBEsol single point (19 atoms, 48 k-points, spin-polarised): 43 s on 4 vCPUs (AMD EPYC).", "PBEsol single point (19 atoms, 168 k-points, spin-polarised): 73 s on 16 vCPUs (Intel Xeon).", "PBEsol relaxation (19 atoms, 48 k-points, spin-polarised, 6 steps): 29 s on 16 vCPUs (AMD EPYC).", "PBEsol single point with band energies, 3 runs (19 atoms, 168 k-points, spin-polarised): from 48 s (bands at 82 k-points) to 91 s (bands at 157 k-points) on 16 vCPUs (AMD EPYC), summing to 3.3 min.", "PBEsol DFPT permittivity and Born charges with their ground state (19 atoms, 48 k-points, 4×4×4 k-mesh for the field's response in a reduced basis, spin-polarised): 3.6 min on 16 vCPUs (AMD EPYC).", "phono3py and FourPhonon, phonon Boltzmann transport with three-phonon scattering and randomly sampled four-phonon processes, after a fit of force constants to given forces (19 atoms, 343 three-phonon q-points): 44 min on 32 vCPUs (Intel Xeon).", "Together these used 64 vCPU-hours."]}}